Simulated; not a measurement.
{"formula": "Y2TiInN", "space_group": "P4/mmm", "property": "magnetic ground state among collinear orders", "method": {"name": "r²SCAN", "program": "dft", "known_error": "On metals with no moment on V to Ni or in an f shell in our tests, it told rightly whether a magnet has a net moment or is an antiferromagnet in 4 of 7, gave moments to 7 of 18 that have no magnetic order, and made weak magnets' moments several times too large. Its competing phases and elements may have used any of our builds. Put on one zero, their energies agreed within 0.13 meV per atom in nine of ten, but about one magnetic run in fifty ended in another state."}, "notes": ["The moments are spins alone, and a site's is that within a sphere whose radius is about 0.4 of its atom's shortest bond.", "The polarisation is averaged over about 0.1 eV.", "r²SCAN can give a metal moments that are too large, or that the real one lacks, and can choose the wrong order."], "caution": "Some of these results are doubtful; see the notes after them.", "structure": {"cell": {"a": 4.916, "c": 4.148}, "sites": [["Y", "2e", 0, 0.5, 0.5], ["Ti", "1a", 0, 0, 0], ["In", "1c", 0.5, 0.5, 0], ["N", "1b", 0, 0, 0.5]], "relaxed_in": "r²SCAN", "starting_structure": "a calculated one from the Alexandria database"}, "values": {"magnetic_order": "ferromagnetic", "kind_of_order_is_decided_in_this_method": true, "net_moment_μB_per_formula_unit": 1.81, "magnetisation_T": 0.21, "site_moments_μB": {"Y": 0.07, "Ti": 0.86, "In": -0.09, "N": -0.09}, "spin_polarisation_at_fermi_level_percent": 7, "list_of_orders": [{"order": "parallel spins", "energy_meV_per_magnetic_atom": 0}, {"order": "spins opposed in none of the Ti–Ti pairs at 4.15 Å and 1/4 at 4.92 Å", "energy_meV_per_magnetic_atom": 38}, {"order": "spins opposed in none of the Ti–Ti pairs at 4.15 Å and half at 4.92 Å", "energy_meV_per_magnetic_atom": 69}, {"order": "spins opposed in none of the Ti–Ti pairs at 4.15 Å and all at 4.92 Å (0.7 μB on Ti)", "energy_meV_per_magnetic_atom": 69}, {"order": "spins opposed in all of the Ti–Ti pairs at 4.15 Å and all at 4.92 Å (0.6 μB on Ti)", "energy_meV_per_magnetic_atom": 85}]}, "ground_state": {"method": "r²SCAN", "program": "dft", "energy_above_hull_meV_per_atom": 66}, "notes_on_the_results": {"notes": ["By their coarse meshes of k-points, the list's energies can be several meV off.", "The pairs that N bridges at over 140° are Ti–N–Ti at 4.15 Å (180°).", "This is the lowest state found from eight collinear starts. The list's distances and energies, per Ti, are from rougher runs with fewer k-points, on the structure relaxed from parallel spins. With the two compared states relaxed and with the full k-points, the best other state of short period (spins opposed in none of the pairs at 4.15 Å and half at 4.92 Å) lies 62 meV per Ti higher. An order that turns over less often, as with two layers up and two down, or unevenly, as with one spin in four, lies closer to parallel spins, at +38 meV per Ti in the rougher runs, but isn't counted as the best other state. The list leaves out further states, from +90 up."]}}